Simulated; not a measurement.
{"formula": "Cs3Pu4Br12", "space_group": "Im-3", "property": "magnetic ground state among collinear orders", "method": {"name": "r²SCAN+U (U = 1 eV on Pu)", "program": "dft", "known_error": "Our tests don't give its error for the magnetic order of a compound of Np or Pu, and it can choose the wrong order, or give one to a crystal that really has none."}, "notes": ["The moments are spins alone, and a site's is that within a sphere whose radius is about 0.4 of its atom's shortest bond.", "The values with spin–orbit coupling rest on a further run, with no atom moved and the spins started along c. All the others leave it out. A small change in an actinide's spin doesn't show that the coupling matters little.", "The polarisation is averaged over about 0.1 eV.", "In our tests, r²SCAN+U put plutonium's dihalides, Pu₂Cl₅ and Pu₂Br₅ 40 to 110 meV per atom below mixtures of the metal and the trihalide. That is doubtful, since a study of the phase diagram of Pu and PuCl₃ found no lower chloride (Los Alamos report LADC-5728).", "The moments on plutonium are the spins alone, without the orbital moment, which opposes the spin and is usually as large or larger. The real moments on plutonium, and their order, may be quite different, and in many such metals they vanish. With five 5f electrons plutonium's real moment is about 1 μB at most, and with six it is zero, so a larger spin here doesn't mean a larger real moment."], "caution": "Some of these results are doubtful; see the notes after them.", "structure": {"cell": {"a": 11.773}, "sites": [["Cs", "6b", 0, 0.5, 0.5], ["Pu", "8c", 0.25, 0.25, 0.25], ["Br", "24g", 0, 0.2326, 0.2845]], "relaxed_in": "r²SCAN+U (U = 1 eV on Pu)", "starting_structure": "a calculated one from the Alexandria database"}, "values": {"magnetic_order": "ferromagnetic", "kind_of_order_is_decided_in_this_method": true, "net_moment_μB_per_formula_unit": 23.0, "magnetisation_T": 0.33, "site_moments_μB": {"Pu": 5.41}, "spin_polarisation_at_fermi_level_percent": 100, "whole_band_gap_of_the_insulating_spin_eV": 5.33, "with_spin_orbit": {"sizes_of_spin_moments_μB": {"Pu": 5.25}, "net_spin_moment_μB_per_formula_unit": 22.46}, "without_it_on_the_same_k_points": {"sizes_of_spin_moments_μB": {"Pu": 5.41}, "net_spin_moment_μB_per_formula_unit": 23.0}, "list_of_orders": [{"order": "parallel spins", "energy_meV_per_magnetic_atom": 0}, {"order": "spins opposed in 1/3 of the Pu–Pu pairs at 5.89 Å", "energy_meV_per_magnetic_atom": 6.0}, {"order": "spins opposed in half of the Pu–Pu pairs at 5.89 Å", "energy_meV_per_magnetic_atom": 10.7}, {"order": "spins opposed in 2/3 of the Pu–Pu pairs at 5.89 Å", "energy_meV_per_magnetic_atom": 11.9}, {"order": "spins opposed in all of the Pu–Pu pairs at 5.89 Å", "energy_meV_per_magnetic_atom": 24}]}, "ground_state": {"method": "r²SCAN+U", "program": "dft", "energy_above_hull_meV_per_atom": 2}, "notes_on_the_results": {"notes": ["By their coarse meshes of k-points, the list's energies can be several meV off.", "The lowest calculated mixture of competing phases rests on the fitted energy of Pu, with which that metal's compounds can be off by 1 eV for each of its atoms. Alloys and other metal-rich compounds of Pu are left out in r²SCAN+U, and one of them might lower the mixture.", "The pairs that Br bridges at over 140° are Pu–Br–Pu at 5.89 Å (162°).", "This is the lowest state found from five collinear starts. The list's distances and energies, per Pu, are from rougher runs with fewer k-points, on the structure relaxed from parallel spins. With the two compared states relaxed and with the full k-points, the best other state lies 5.6 meV per Pu higher.", "The electrons with a U may settle in several states, and this is the lowest that a search found in this cell. The orbitals with a U have less symmetry than the starting structure, and the atoms were free to follow.", "It is a half-metal, with its gap in the minority spin.", "The crystal comes out as a metal with its U, which suits insulators: a U favours moments, and an order of charges or orbitals that would open a gap can be missed.", "Spin–orbit coupling takes the ground state's density of states at the Fermi level from 0.67 to 0.85 per eV per atom. So large a change may come from a sharp peak, and is then unreliable."]}}